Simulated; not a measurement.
{"property": "core-level binding energies and their shifts (XPS)", "surface": "dried amorphous SiO₂, with strained, exposed Si and 1.4 free OH per nm²", "species": "BuPO3H2 (butylphosphonic acid), adsorbed whole. 1 of its O is bonded to 1 Si of the surface. It donates 2 hydrogen bonds and accepts 1 hydrogen bond.", "structure_from": "r²SCAN+rVV10 in our DFT code relaxed it, after a search with a learned potential. It's the lowest structure found in which the adsorbate stays whole, but the search also met a lower product of a reaction.", "series": ["Core levels after adsorption of butyl compounds, BuX, on dried amorphous SiO₂, with strained, exposed Si and 1.4 free OH per nm², changing the head group X", "Core levels after adsorption of BuPO3H2 on amorphous SiO₂, changing how the surface is ended"], "slab": "The slab was cut from a glass that the learned potential PET-MAD-S 1.6 quenched from the melt, and that r²SCAN+rVV10 relaxed to zero stress. Its lower part is held, and the cut bonds there are capped with H or OH. That potential chose which silanols to condense, and annealed the top, and r²SCAN+rVV10 then chose among several forms. Here its cell has 61 O, 29 Si, 19 H, 4 C and P in all, on 1.45 nm², which makes 0.69 of the added species per nm². This is one patch of 1.5 nm² of one glass, whose sites differ from each other and from other patches'. It has strained small rings, and hollows about 5 Å deep. Its two silanols are a vicinal pair, with no hydrogen bond. One top Si is strongly flattened, and may be unusually reactive. The clean face is metastable, as a rearranged form of a slab of 95 atoms lies about 2.4 eV lower in r²SCAN+rVV10.", "definition": "A binding energy is the energy that takes one electron out of that atom's core shell, with the other electrons relaxed and the nuclei held, as in the main line of an X-ray photoelectron spectrum (XPS). It counts from the clean face's vacuum level, with the substrate's own lines held where they are on the clean face, as spectra are aligned in practice. A measured spectrum counts from the sample's Fermi level, and so lies several eV lower, so it's the distances between the lines here, the substrate's included, that compare with one. A shift is this line less the other, so that a positive one is a higher binding energy. Its initial-state part is the change in the depth of the shell's Kohn–Sham level without a hole, and its final-state part is the rest, which is negative where the hole is better screened. Satellites, multiplets and vibrations are left out.", "method": "Plane-wave PAW DFT in VASP 6.6.1, in r²SCAN, HSE06 and PBEsol, all on that one structure, with a cutoff of 450 eV, real-space projectors, Gaussian smearing of 0.05 eV, the Γ point, and the Coulomb kernel cut off across the vacuum. The PAW files are O, Si_GW, H, C and P_GW. Each energy is the difference of two self-consistent total energies, with and without the hole (ΔSCF). The hole is spherical and has no spin, and the rest of the core is frozen. The runs have no spin. The electron leaves the slab. Our own classical correction turns the thin slab, with a hole in every cell, into a thick solid with one hole. It treats the hole as a charge in a layered dielectric (after Komsa and Pasquarello, Phys. Rev. Lett. 110, 095505, 2013), whose permittivity is the slab's own answer to a field in r²SCAN. With a hole the bands' fillings are held, with few or no empty bands, so VASP's warnings of too few bands and of their order are expected. The energy is minimised until a step gains under 3 meV, or for at most 16 steps (twice, if those still gain over 30), in PBEsol from the ground state's orbitals, and then in each other functional from the last one's. That aims at the state which grows out of the ground state, though where the hole pulls an empty level down, electrons can drift into it. Charges are Bader's, from critic2, and count the hole's own. They're only a rough guide to a shift, since a hole makes its atom's basin swell, and the border between two atoms of one element moves easily. So a species' gain of Bader electrons overstates what the hole draws from the slab, most of all where its atom is bonded to the surface. A bond here is a distance within about 0.4 Å of the sum of two covalent radii.", "scale": "The calculation gives only differences, so each functional is made to match one measured line of each element, which no shift depends on: P 2p3/2 at 137.04 eV in PH3 gas (our estimate from the 136.87 eV of Perry et al., 1974, on a later calibration); O 1s at 539.9 eV in H2O gas (as given by Ozaki et al., 2016); C 1s at 290.84 eV in CH4 gas (as given by Wang and Chong, 2025); Si 2p3/2 at 107.1 eV in SiH4 gas (our estimate from the 107.3 eV that Ozaki et al., 2016 give for Si 2p, which we take for the doublet's centre).", "known_errors": "Our lab check was on OH, water and small molecules on oxides, half of them on TiO₂. r²SCAN missed 14 measured shifts between two lines of one element in one sample by 0.30 eV on average, or 11% of their mean size (HSE06 by 0.31 eV and PBEsol by 0.29 eV), and by 1.1 at most, and had the right sign in 14 of the 14 of 0.2 eV or more. It missed 4 distances between lines of unlike elements by 0.34 eV on average, or 0.16% (HSE06 by 0.26 eV and PBEsol by 0.53 eV), and by 0.5 at most. That met our own marks. It had no case like this one, with such a species on this sort of substrate, so these values' errors may be larger. On the molecules by which we chose the PAW files, r²SCAN's shifts differed on average from those of all-electron PySCF, whose whole core relaxes, by 0.25 eV for P (7%; 6 molecules; 0.10 eV in the final-state part alone), 0.03 eV for O (2%; 8 molecules; 0.05 eV in the final-state part alone), 0.05 eV for C (1%; 10 molecules; 0.03 eV in the final-state part alone) and 0.18 eV for Si (7%; 6 molecules; 0.11 eV in the final-state part alone). In tests on a few insulators and semiconductors, a line moved by 0.03 eV on average and 0.16 at most with the holes twice as far apart, at the same coverage (21 holes, in PBEsol); by 0.03 eV on average and 0.10 at most with a thicker slab (9 holes, in PBEsol); by 0.01 eV on average and 0.08 at most with a finer k-mesh (15 holes, in PBEsol); by 0.03 eV on average and 0.13 at most with a cutoff of 600 eV and exact projectors (9 holes, in r²SCAN). Between our thin slabs of one compound, the distance of the substrate's own lines from each other varies by up to about 0.4 eV (0.7 in SrTiO₃). No shift of a surface species from a free molecule was checked against measurements, and such a one also has the error of the face's vacuum level. The lines are for this coverage, and include the field of the species in the other cells. In three PBEsol tests outside metals, a quarter of the coverage moved a line by 0.14 to 0.37 eV, or 14 to 27% of the species' change to the vacuum level. A line also depends on its structure: bonds 0.02 Å shorter moved one molecule's Hf 4f by 0.22 eV.", "substrate": {"about": "Its own lines are of a hole on one atom near the clean slab's middle, which is only 5 Å under its outermost atoms, moved by their initial-state shifts to the mean of that element's atoms there.", "binding_energy_eV": {"Si 2p3/2": {"r²SCAN": 108.81, "HSE06": 108.85, "PBEsol": 108.57}, "O 1s": {"r²SCAN": 538.17, "HSE06": 538.16, "PBEsol": 538.18}}, "standard_deviation_of_those_atoms'_levels_in_r²SCAN_eV": {"Si": 0.18, "O": 0.16}, "electronic_permittivity_in_the_slab's_middle_in_r²SCAN": 2.3, "change_of_the_vacuum_level_from_the_clean_face's_in_r²SCAN_eV": -0.83}, "lines": [{"line": "P 2p3/2", "atom": "P1", "which_is": "P in BuPO3H2, bonded to 3 O and C", "atoms_like_it_with_itself": 1, "bond_lengths_ang": {"O": [1.54, 1.56, 1.56], "C": [1.76]}, "height_over_the_clean_face's_outermost_heavy_atom_ang": 0.4, "binding_energy_eV": {"r²SCAN": 140.61, "HSE06": 140.75, "PBEsol": 140.29}, "shifts": [{"from": "free BuPO3H2's P bonded to 3 O and C", "eV": {"r²SCAN": 1.36, "HSE06": 1.38, "PBEsol": 1.26}, "initial-state_part_in_r²SCAN_eV": 2.27, "final-state_part_in_r²SCAN_eV": -0.91}], "in_r²SCAN": {"bader_charge_without_and_with_the_hole_e": [3.47, 2.74], "species'_gain_of_bader_electrons_with_the_hole": 0.12, "correction_for_the_hole's_images_already_included_eV": 2.38}}, {"line": "O 1s", "atom": "O2", "which_is": "O in BuPO3H2, bonded to P, and to Si of the surface", "atoms_like_it_with_itself": 1, "bond_lengths_ang": {"P": [1.54], "surface Si": [1.74]}, "height_over_the_clean_face's_outermost_heavy_atom_ang": 0.0, "binding_energy_eV": {"r²SCAN": 539.08, "HSE06": 539.09, "PBEsol": 539.05}, "shifts": [{"from": "the substrate's own line", "eV": {"r²SCAN": 0.91, "HSE06": 0.93, "PBEsol": 0.87}, "initial-state_part_in_r²SCAN_eV": 0.95, "final-state_part_in_r²SCAN_eV": -0.04}, {"from": "free BuPO3H2's O bonded to P", "eV": {"r²SCAN": 2.36, "HSE06": 2.38, "PBEsol": 2.23}, "initial-state_part_in_r²SCAN_eV": 3.08, "final-state_part_in_r²SCAN_eV": -0.72}], "in_r²SCAN": {"bader_charge_without_and_with_the_hole_e": [-1.56, -0.88], "species'_gain_of_bader_electrons_with_the_hole": 0.15, "correction_for_the_hole's_images_already_included_eV": 2.34}}, {"line": "C 1s", "atom": "C3", "which_is": "C in BuPO3H2, bonded to 2 H, C and P", "atoms_like_it_with_itself": 1, "bond_lengths_ang": {"H": [1.09, 1.09], "C": [1.54], "P": [1.76]}, "height_over_the_clean_face's_outermost_heavy_atom_ang": 1.9, "binding_energy_eV": {"r²SCAN": 291.88, "HSE06": 291.97, "PBEsol": 291.89}, "shifts": [{"from": "free BuPO3H2's C bonded to 2 H, C and P", "eV": {"r²SCAN": 1.03, "HSE06": 1.05, "PBEsol": 0.97}, "initial-state_part_in_r²SCAN_eV": 1.61, "final-state_part_in_r²SCAN_eV": -0.58}], "in_r²SCAN": {"bader_charge_without_and_with_the_hole_e": [-0.67, -1.4], "species'_gain_of_bader_electrons_with_the_hole": 0.09, "correction_for_the_hole's_images_already_included_eV": 2.52}}, {"line": "O 1s", "atom": "O4", "which_is": "O in BuPO3H2, bonded to H and P", "atoms_like_it_with_itself": 2, "bond_lengths_ang": {"H": [1.04], "P": [1.56]}, "hydrogen_bonds": ["accepted from O, 1.94 Å from the H", "donated to O, 1.52 Å from the H"], "height_over_the_clean_face's_outermost_heavy_atom_ang": 0.5, "binding_energy_eV": {"r²SCAN": 539.48, "HSE06": 539.5, "PBEsol": 539.4}, "shifts": [{"from": "the substrate's own line", "eV": {"r²SCAN": 1.31, "HSE06": 1.34, "PBEsol": 1.22}, "initial-state_part_in_r²SCAN_eV": 1.29, "final-state_part_in_r²SCAN_eV": 0.02}, {"from": "free BuPO3H2's O bonded to H and P", "eV": {"r²SCAN": 0.0, "HSE06": 0.03, "PBEsol": -0.04}, "initial-state_part_in_r²SCAN_eV": 1.24, "final-state_part_in_r²SCAN_eV": -1.24}], "in_r²SCAN": {"bader_charge_without_and_with_the_hole_e": [-1.48, -0.85], "species'_gain_of_bader_electrons_with_the_hole": 0.15, "range_of_the_like_atoms'_initial-state_shifts_from_this_one_eV": [0.0, 0.14], "correction_for_the_hole's_images_already_included_eV": 2.36}}, {"line": "C 1s", "atom": "C5", "which_is": "C in BuPO3H2, bonded to 2 H and 2 C", "atoms_like_it_with_itself": 1, "bond_lengths_ang": {"H": [1.1, 1.1], "C": [1.52, 1.52]}, "height_over_the_clean_face's_outermost_heavy_atom_ang": 3.0, "binding_energy_eV": {"r²SCAN": 291.17, "HSE06": 291.21, "PBEsol": 291.18}, "shifts": [{"from": "free BuPO3H2's C bonded to 2 H and 2 C (the one at 290.71 eV in r²SCAN, 1.52 and 1.52 Å from its heavy neighbours)", "eV": {"r²SCAN": 0.46, "HSE06": 0.47, "PBEsol": 0.41}, "initial-state_part_in_r²SCAN_eV": 0.95, "final-state_part_in_r²SCAN_eV": -0.49}], "in_r²SCAN": {"bader_charge_without_and_with_the_hole_e": [0.12, -1.07], "species'_gain_of_bader_electrons_with_the_hole": 0.05, "correction_for_the_hole's_images_already_included_eV": 2.64}}, {"line": "C 1s", "atom": "C6", "which_is": "C in BuPO3H2, bonded to 2 H and 2 C", "atoms_like_it_with_itself": 1, "bond_lengths_ang": {"H": [1.09, 1.09], "C": [1.52, 1.54]}, "height_over_the_clean_face's_outermost_heavy_atom_ang": 1.7, "binding_energy_eV": {"r²SCAN": 291.34, "HSE06": 291.4, "PBEsol": 291.33}, "shifts": [{"from": "free BuPO3H2's C bonded to 2 H and 2 C (the one at 290.77 eV in r²SCAN, 1.52 and 1.53 Å from its heavy neighbours)", "eV": {"r²SCAN": 0.57, "HSE06": 0.58, "PBEsol": 0.51}, "initial-state_part_in_r²SCAN_eV": 1.18, "final-state_part_in_r²SCAN_eV": -0.61}], "in_r²SCAN": {"bader_charge_without_and_with_the_hole_e": [0.12, -1.04], "species'_gain_of_bader_electrons_with_the_hole": 0.06, "correction_for_the_hole's_images_already_included_eV": 2.53}}, {"line": "C 1s", "atom": "C7", "which_is": "C in BuPO3H2, bonded to 3 H and C", "atoms_like_it_with_itself": 1, "bond_lengths_ang": {"H": [1.09, 1.09, 1.09], "C": [1.52]}, "height_over_the_clean_face's_outermost_heavy_atom_ang": 2.8, "binding_energy_eV": {"r²SCAN": 290.83, "HSE06": 290.86, "PBEsol": 290.81}, "shifts": [{"from": "free BuPO3H2's C bonded to 3 H and C", "eV": {"r²SCAN": 0.21, "HSE06": 0.22, "PBEsol": 0.16}, "initial-state_part_in_r²SCAN_eV": 0.72, "final-state_part_in_r²SCAN_eV": -0.51}], "in_r²SCAN": {"bader_charge_without_and_with_the_hole_e": [0.01, -1.09], "species'_gain_of_bader_electrons_with_the_hole": 0.04, "correction_for_the_hole's_images_already_included_eV": 2.63}}, {"line": "Si 2p3/2", "atom": "Si8", "which_is": "surface Si bonded to 4 O, and to O of the species", "atoms_like_it_with_itself": 1, "bond_lengths_ang": {"O": [1.71, 1.71, 1.74, 1.82], "species O": [1.74]}, "height_over_the_clean_face's_outermost_heavy_atom_ang": -1.5, "binding_energy_eV": {"r²SCAN": 109.62, "HSE06": 109.69, "PBEsol": 109.34}, "shifts": [{"from": "the substrate's own line", "eV": {"r²SCAN": 0.81, "HSE06": 0.84, "PBEsol": 0.76}, "initial-state_part_in_r²SCAN_eV": 1.03, "final-state_part_in_r²SCAN_eV": -0.22}], "in_r²SCAN": {"bader_charge_without_and_with_the_hole_e": [3.23, 3.36], "correction_for_the_hole's_images_already_included_eV": 2.22}}], "agreement_of_the_functionals": {"shifts_whose_sign_they_agree_on": 9, "shifts_whose_sign_they_disagree_on": 0, "other_shifts_within_0.1_eV_of_zero_in_one_or_more": 1, "their_mean_span": "0.09 eV, or 10% of the shifts' mean size"}, "clean_face's_top_atoms'_binding_energies_in_r²SCAN_eV": ["O bonded to H and Si, 0.3 Å deep: 538.64", "Si bonded to 4 O, 1.1 Å deep: 109.34", "O bonded to 2 Si, 1.6 Å deep: 537.91"], "structure": {"about": "In Å, with z along the outward normal. The atoms with lines are numbered, and the rest of the species and the slab's nearest atoms follow.", "cell_ang": [[12.048, 0.0, 0.0], [-0.184, 12.041, 0.0], [0.0, 0.0, 24.0]], "atoms": ["P1 0.00 0.00 0.00", "O2 -1.07 -1.05 -0.34", "C3 0.81 -0.43 1.51", "O4 -0.72 1.39 0.07", "C5 2.21 -2.22 2.65", "C6 1.55 -1.77 1.36", "C7 2.94 -3.54 2.46", "Si8 -1.92 -1.00 -1.86", "O 1.14 0.03 -1.07", "H 2.26 -4.33 2.15", "H 3.72 -3.46 1.70", "H 3.42 -3.87 3.39", "H 2.91 -1.45 2.98", "H 1.46 -2.32 3.44", "H 2.30 -1.69 0.57", "H 0.84 -2.54 1.03", "H 0.05 -0.46 2.29", "H 1.51 0.38 1.75", "H -1.60 1.27 -0.48", "H 0.75 0.05 -1.97", "O -2.66 0.57 -1.32", "O -1.02 -2.34 -2.43", "O -3.45 -1.75 -1.72", "O -0.93 0.06 -2.81", "H 0.24 3.05 -0.17", "O 1.21 -1.58 -3.78", "Si -4.02 1.35 -1.67", "O -3.71 2.85 -1.05", "O -3.28 -0.45 -4.27", "O 0.47 1.67 -4.36", "Si -0.88 0.79 -4.25", "O 2.80 0.50 -3.99", "O 0.73 3.88 -0.32", "O 3.15 8.14 -1.38", "Si 2.74 -1.14 -4.09", "Si -5.05 -1.38 -1.94", "Si 0.19 -2.80 -3.40", "O -3.08 -3.07 -4.19", "Si 2.07 1.88 -4.48", "O -5.18 0.18 -1.39", "O -1.60 4.73 -1.17", "Si -4.04 -1.85 -4.57", "O 0.74 6.40 -0.92"]}, "run_times": ["the ground state of a slab in VASP, in PBEsol and then r²SCAN and then HSE06, with its answer to a field (114 atoms): 1,150 s on 16 vCPUs (AMD EPYC).", "a core hole of a slab in VASP, in PBEsol and then r²SCAN and then HSE06, 8 runs (114 atoms): 410 to 832 s each on 16 vCPUs (AMD EPYC, Intel Xeon)."]}